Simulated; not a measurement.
{"formula": "TlBaVO4", "space_group": "Pnma", "property": "large polarons", "method": {"name": "r²SCAN, by Fröhlich's model and Feynman's solution of it, from the band masses, the Born charges and the vibrations at Γ", "program": "dft", "known_error": "In our tests on six simple semiconductors and halides, the electrons' coupling lay within 20% of the value that follows from measurements in five (listed by Devreese, arXiv:cond-mat/0004497) and was half of it in CuCl (whose measured phonon we took from memory), and holes, edges of d or f bands and compounds of Pb, Bi or Po weren't tested."}, "notes": ["Spin–orbit coupling is left out. Where an edge is made of the levels of Tl, other than s levels, it can change that carrier's mass severalfold, and the other values change with the mass.", "Masses are in electron masses, at the polar phonons' energy from each band edge, and α is the Fröhlich coupling. The model leaves out short-range forces, which can trap a carrier whatever its α.", "Here k is in the reciprocal vectors of the cell that is given.", "The remaining notes are on the crystal's structure and ground state.", "In our tests on thirteen oxides of pentavalent V, the gap in r²SCAN was from 13% narrower than the measured one to 30% wider, and more often wider.", "With spin–orbit coupling a gap in r²SCAN is usually too narrow, so it needn't be nearer the real one than the gap without."], "caution": "Some of these results are doubtful; see the notes after them.", "values": {"electron_frohlich_coupling": null, "electron_polaron_binding_meV": null, "electron_polaron_mass_m_e": null, "hole_frohlich_coupling": null, "hole_polaron_binding_meV": null, "hole_polaron_mass_m_e": null, "mean_longitudinal_polar_phonon_meV": null}, "structure": {"cell": {"a": 7.926, "b": 5.897, "c": 10.452}, "sites": [["Tl", "4c", 0.171, 0.25, 0.0723], ["Ba", "4c", 0.496, 0.25, 0.7961], ["V", "4c", 0.2201, 0.25, 0.4201], ["O", "4c", 0.0049, 0.25, 0.4269], ["O", "4c", 0.2928, 0.25, 0.5751], ["O", "8d", 0.2143, 0.5073, 0.8448]], "relaxed_in": "r²SCAN", "starting_structure": "a measured one from the Crystallography Open Database"}, "ground_state": {"method": "r²SCAN", "program": "dft", "energy_above_hull_meV_per_atom": 0, "magnetic_order": "none"}, "notes_on_the_results": {"notes": ["A vibration at Γ is imaginary, at 21i cm⁻¹, so the crystal would distort. That vibration's kinetic energy is 35% Tl, 33% Ba and 29% O.", "ε∞ is 4.08. What follows is for the undistorted crystal, and leaves out any vibration that stays imaginary with the long wave's own field. By the others, 1/ε∞ − 1/ε₀, as a mean over directions, is 0.191. The longitudinal polar modes that screen most lie between 12 and 108 meV. One mean stands for them only roughly. Of all this, only ε∞ counts as a value.", "Electrons, at the zone-boundary point k = (0.5, 0, 0): the conductivity mass is 2.0, and α uses ⟨√m⟩² = 2.0, over 2 bands. Summed over the polar modes, α is 6.07, and with a mean phonon of 32 meV the length √(ħ/2mω) is 7.6 Å. The polaron is bound by 219 meV, and its mass is 17. The bands' mixing, which is left out, would make the polaron heavier. The polaron's binding and mass are unsure, since so strongly coupled a carrier may well trap itself and hop, which a large polaron's model doesn't describe. None of these numbers for the electrons counts as a value, since the crystal would distort.", "Holes, at a point near k = (0, 0.29, 0): the conductivity mass is 1.4, and α uses ⟨√m⟩² = 1.4. Summed over the polar modes, α is 5.04, and with a mean phonon of 32 meV the length √(ħ/2mω) is 9.1 Å. The polaron is bound by 176 meV, and its mass is 6.2. None of these numbers for the holes counts as a value, since the crystal would distort."]}, "run_times": {"this_property": ["r²SCAN DFPT Γ-point phonons, permittivity and Born charges with their ground state (28 atoms, 24 k-points, further k-points of its own for the field's response): 99 s on 16 vCPUs (Intel Xeon).", "r²SCAN single point with band energies, 2 runs (28 atoms, 24 k-points): 18 s (bands at 56 k-points) and 38 s (bands at 98 k-points) on 16 vCPUs (Intel Xeon).", "r²SCAN single point with band energies, 3 runs (28 atoms, 24 k-points): from 17 s (bands at 4 k-points) to 18 s (bands at 7 k-points) on 4 vCPUs (Intel Xeon), summing to 52 s.", "Together these used 45 vCPU-minutes."]}}